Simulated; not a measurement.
{"formula": "Ni2ZnGa", "space_group": "P4/mmm", "property": "Bader charges", "method": {"name": "r²SCAN, with Bader's analysis of the density", "program": "our DFT code", "known_error": "In our tests on over 100 crystals, our DFT code's and VASP's mean charges of an element differed by 0.01 e in the median, and by about 0.3 e at most, in perchlorates, where our DFT code's match a calculation with all the electrons."}, "notes": ["A Bader charge is not an oxidation state: in a salt it's usually smaller, and in an alloy it also counts how the atoms share the space.", "Our own script averages the atoms' charges, and gives any maximum of the density on a bond between two like atoms of a non-metal or metalloid to those atoms.", "Electrons between the atoms, as in an electride, count as an atom's unless the density has a maximum there."], "caution": "The crystal's structure or ground state is in some doubt; see the notes after the results.", "structure": {"cell": {"a": 2.882, "c": 5.657}, "sites": [["Ni", "2g", 0, 0, 0.2557], ["Zn", "1c", 0.5, 0.5, 0], ["Ga", "1d", 0.5, 0.5, 0.5]], "relaxed_in": "r²SCAN", "starting_structure": "a calculated one from the Open Quantum Materials Database"}, "values": {"mean_charges_e": {"Ni": -0.3, "Zn": 0.24, "Ga": 0.35}, "mean_basin_volumes_Å3": {"Ni": 12.1, "Zn": 11.3, "Ga": 11.6}}, "ground_state": {"method": "r²SCAN", "program": "our DFT code", "energy_above_hull_meV_per_atom": 15, "magnetic_order": "none"}, "notes_on_the_results": {"notes": ["The remaining notes are on the crystal's structure and ground state.", "Another structure of this formula, one from the Materials Project in space group Fm-3m, lies 13 meV per atom below the crystal."]}, "run_times": {"this_property": ["Our DFT code, r²SCAN single point with Bader charges (4 atoms, 4,536 k-points): 44 s on 4 vCPUs (Intel Xeon)."]}}